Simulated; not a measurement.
{"formula": "Sm(OH)2Br", "space_group": "P2_1/m", "property": "refractive index and optical absorption", "method": {"name": "r²SCAN+rVV10 by independent particles, moved to HSE06's gap, without excitons, local fields, phonons or spin–orbit coupling", "program": "our DFT code", "known_error": "We have no test with 4f electrons held in the core, and in our tests on 54 other crystals with direct gaps over 1.2 eV, it missed the refractive index measured below the gap by 3% on average."}, "notes": ["The 4f electrons of Sm are held in the core, so every transition from or to them is missing, and the real crystal can absorb light below these onsets.", "The remaining notes are on the crystal's structure and ground state.", "Sm is calculated as trivalent, with its 4f electrons held in the core, so their moment and levels are left out. Its PAW file is pslibrary's, regenerated with an added f projector that was set by agreement with VASP.", "Sm's empty 4f level may really lie below the conduction band, and narrow the gap.", "The gap in r²SCAN+rVV10 is usually too narrow, unless a real 4f level lies inside it."], "caution": "The crystal's structure or ground state is in some doubt; see the notes after the results.", "values": {"refractive_index_at_long_wavelengths": 1.91, "electronic_permittivity": 3.65, "refractive_index_at_589_nm": 1.94, "refractive_index_at_589_nm_by_polarisation": {"perpendicular to the bc plane": 1.92, "along b": 1.94, "along c": 1.97}, "birefringence_at_long_wavelengths": 0.05, "birefringence_at_589_nm": 0.052, "abbe_number": 42, "onset_of_direct_absorption_at_1_per_μm_eV": 6.2, "onset_above_band_gap_eV": 0.81, "onset_of_direct_absorption_at_10_per_μm_eV": 6.48, "direct_absorption_at_589_nm_per_μm": 0, "efficiency_of_an_ideal_solar_cell_0.5_μm_thick_by_direct_absorption_percent": 0.0}, "structure": {"cell": {"a": 6.172, "b": 3.843, "c": 6.998, "beta": 111.97}, "sites": [["Sm", "2e", 0.1942, 0.25, 0.3767], ["O", "2e", 0.0684, 0.25, 0.6587], ["O", "2e", 0.6031, 0.25, 0.4237], ["H", "2e", 0.1908, 0.25, 0.7945], ["H", "2e", 0.6145, 0.25, 0.2895], ["Br", "2e", 0.7328, 0.25, 0.9401]], "relaxed_in": "r²SCAN+rVV10", "starting_structure": "a calculated one, made by putting other elements into a structure from the Materials Project or the Crystallography Open Database and relaxing it with the learned potential PET-OMat"}, "ground_state": {"method": "r²SCAN+rVV10", "program": "our DFT code", "energy_above_hull_meV_per_atom": 0, "magnetic_order_without_4f_moments": "none"}, "notes_on_the_results": {"notes": ["Every transition is moved up by 0.78 eV, which makes the least direct gap 5.39 eV, as in HSE06. That is also its band gap.", "The transition across r²SCAN+rVV10's least direct gap, at Γ, is forbidden or nearly so: its Kane energy 2|p|²/m is under 0.01 eV. The first transition at that point whose mean Kane energy is 1 eV or more lies 0.80 eV higher.", "Direct absorption that is under 1 per μm, but can still matter in a thick piece, begins at the least direct gap of 5.39 eV.", "Some polarisation reaches 1 per μm at 6.16 eV, and at 6.51 eV all of them do, a spread of 0.34 eV. The first polarisation lies nearly perpendicular to the bc plane and the last along c, 81° apart.", "Up to 12 eV, the mean ε₂, smoothed by 0.1 eV, has a peak of 6.7 at 8.0 eV.", "The onsets share the error of HSE06's gap. In our tests on crystals other than halides to which it gave 4 to 6 eV, HSE06 missed 14 measured band gaps by 0.4 eV on average, nearly always too narrow, and 28 edges of absorption by as much, either way.", "The remaining notes are on the crystal's structure and ground state.", "The crystal's strongest bonds, judged by their lengths, formed layers before its relaxation, and now form a three-dimensional network."]}, "run_times": {"this_property": ["Our DFT code, HSE06 single point with band energies (12 atoms, 45 k-points, bands at 2 k-points): 40 s on 16 vCPUs (Intel Xeon).", "Our DFT code, r²SCAN+rVV10 single point with independent-particle optics (12 atoms, 120 k-points, 77 bands, k·p interpolation between the k-points): 67 s on 4 vCPUs (Intel Xeon).", "Our DFT code, r²SCAN+rVV10 single point with independent-particle optics (12 atoms, 120 k-points, 1 k-point for the optics, 33 empty bands): 29 s on 4 vCPUs (Intel Xeon).", "Together these used 17 vCPU-minutes."]}}